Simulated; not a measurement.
{"formula": "MgAl2O4", "space_group": "Fd-3m", "property": "an insulator's quasiparticle gap, as photoemission measures it", "method": {"name": "G₀W₀, starting from the crystal as relaxed in r²SCAN", "program": "dft", "settings": {"start": "HSE06"}, "as_run": ["G₀W₀ from HSE06, by the DFT code, on the structure that r²SCAN relaxed in the DFT code, with the screening's full dependence on frequency and without spin–orbit coupling or phonons."], "by_quantity": ["band gap, least direct gap: G₀W₀ from HSE06"], "in_general": "One step of many-body perturbation theory corrects a starting functional's band edges for screened exchange and correlation. Excitons, phonons and spin–orbit coupling, which usually lower absorption edges, are left out. Started from r²SCAN it averaged 0.1 eV above 24 simple solids' measured gaps, and started from HSE06 0.3, scattering by 0.2. From r²SCAN, shallow filled d levels left gaps too narrow, by 1.4 eV in CuCl and 0.5 in ZnO, probably partly because our basis is incomplete. The DFT code calculates the quasiparticle levels. Our own scripts extrapolate them in plane waves and k-points, interpolate the corrections onto the crystal's denser bands, and for heavy atoms may estimate spin–orbit coupling from its effect in r²SCAN."}, "notes": ["G₀W₀ from HSE06, by the DFT code, on the structure that r²SCAN relaxed in the DFT code, with the screening's full dependence on frequency and without spin–orbit coupling or phonons."], "structure": {"origin_choice": 2, "cell": {"a": 8.084}, "sites": [["Mg", "8a", 0.125, 0.125, 0.125], ["Al", "16d", 0.5, 0.5, 0.5], ["O", "32e", 0.2636, 0.2636, 0.2636]], "relaxed_in": "r²SCAN", "starting_structure": "a measured one from the Crystallography Open Database"}, "values": {"band_gap_by_G₀W₀_from_HSE06_in_eV": 9.13, "least_direct_gap_by_G₀W₀_from_HSE06_in_eV": 9.13, "excess_of_the_least_direct_gap_over_the_band_gap_by_G₀W₀_from_HSE06_in_eV": 0}, "notes_on_the_results": {"notes": ["Band gap by G₀W₀: 9.13 eV, direct, at Γ. Other k-points, in another valley or along a flat band, lie so near an edge in energy that whether the gap is direct is too close to tell. Taken at face value, the valence band is about as high at a point near k = (0.24, 0.24, 0.05) as at Γ. In r²SCAN the valence-band top is at a point near k = (0.24, 0.24, 0.05), where G₀W₀'s band is too near its own top to tell which is higher. Here k is in the reciprocal axes of the conventional cell.", "In HSE06, G₀W₀'s two edge states lie 7.19 eV apart. With bare exact exchange in place of HSE06's exchange and correlation they would lie 15.9 eV apart, so screening takes back 6.8 eV. The quasiparticles' weights Z are 0.83 at the top and 0.88 at the bottom.", "Convergence: 64 k-points, with the screening and the empty bands cut off at 100 eV, give an unconverged 8.58 eV. Extrapolating the mesh, from 16 and 64 points, changes that by −0.01 eV. Extrapolating the basis, by runs with harder PAW files and cutoffs of up to 400 eV on a coarser mesh, from r²SCAN, and by a remainder that is fitted to higher cutoffs in small cells, changes it by +0.57 eV. The numerical error is about ±0.07 eV, mostly from the basis."], "on_the_method": {"caveats": ["The numerical error is about ±0.07 eV, mostly from the basis."], "uncertainty_of_the_calculation": {"band gap": "0.07 eV"}}}, "run_times": {"this_calculation": ["G₀W₀@HSE06 quasiparticle energies with their ground state, 2 runs (14 atoms, 340 bands, 100 eV screening cutoff): 49 s (16 k-points) and 3.0 min (4×4×4 k-mesh) on 4 vCPUs (Intel Xeon).", "G₀W₀@r²SCAN quasiparticle energies with their ground state, 3 runs (14 atoms, 4 k-points): from 8 s (340 bands, 100 eV screening cutoff) to 2.0 min (1,313 bands, 260 eV screening cutoff) on 4 vCPUs (Intel Xeon), summing to 2.7 min.", "G₀W₀@r²SCAN quasiparticle energies with their ground state (14 atoms, 4 k-points, 2,455 bands, 400 eV screening cutoff): 3.4 min on 16 vCPUs (Intel Xeon).", "r²SCAN single point with band energies (14 atoms, 4×4×4 k-mesh, bands at 4 k-points): 2 s on 4 vCPUs (Intel Xeon).", "Together these used 80 vCPU-minutes."]}}